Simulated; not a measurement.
{"formula": "BaLa2BeO5", "space_group": "P2_1/c", "property": "infrared spectrum", "method": {"name": "r²SCAN, from the harmonic vibrations at Γ and the Born charges", "program": "dft", "known_error": "In our tests of r²SCAN on 200 measured infrared and Raman lines of 41 crystals, half of the frequencies were within 1.6% and nine in ten within 7%, soft ones worst, but no intensity was compared with a measurement."}, "notes": ["By symmetry, the optical modes are 27Ag + 27Bg, seen in Raman spectra alone; and 26Au + 25Bu, seen in infrared spectra alone.", "Only a few kinds of bond are examined in naming a mode's motion, so it may also stretch others.", "The lines are at their harmonic, transverse frequencies. Stability away from Γ wasn't calculated. Intensities are areas, averaged over directions and for a mole of the formula as it's written. A relative one has the largest as 100, and is null where symmetry forbids the line. Brackets give the direction of the field that is absorbed. Only the main shares of the kinetic energy are given.", "The remaining notes are on the crystal's structure and ground state.", "The gap in r²SCAN is typically 20 to 30% too narrow, by our tests."], "values": {"infrared_active_lines": 51, "strongest_line_cm-1": 199, "its_intensity_km_per_mol": 956, "total_intensity_km_per_mol": 7889, "highest_polar_longitudinal_frequency_cm-1": 814, "lines": [{"frequency_cm-1": 77, "symmetry": "Au (∥ b)", "relative_intensity": 0, "raman_active": false, "kinetic_energy": "La 55%, Ba 43%"}, {"frequency_cm-1": 78, "symmetry": "Ag", "relative_intensity": null, "raman_active": true, "kinetic_energy": "Ba 81%, La 19%"}, {"frequency_cm-1": 85, "symmetry": "Ag", "relative_intensity": null, "raman_active": true, "kinetic_energy": "La 77%, Ba 17%"}, {"frequency_cm-1": 86, "symmetry": "Bu (⊥ b)", "relative_intensity": 0, "raman_active": false, "kinetic_energy": "La 64%, Ba 24%"}, {"frequency_cm-1": 88, "symmetry": "Au (∥ b)", "relative_intensity": 0, "raman_active": false, "kinetic_energy": "La 57%, Ba 38%"}, {"frequency_cm-1": 90, "symmetry": "Au (∥ b)", "relative_intensity": 0, "raman_active": false, "kinetic_energy": "La 61%, Ba 35%"}, {"frequency_cm-1": 92, "symmetry": "Bg", "relative_intensity": null, "raman_active": true, "kinetic_energy": "La 53%, Ba 42%"}, {"frequency_cm-1": 95, "symmetry": "Bg", "relative_intensity": null, "raman_active": true, "kinetic_energy": "La 72%, Ba 23%"}, {"frequency_cm-1": 98, "symmetry": "Au (∥ b)", "relative_intensity": 0, "raman_active": false, "kinetic_energy": "La 50%, Ba 49%"}, {"frequency_cm-1": 100, "symmetry": "Bu (⊥ b)", "relative_intensity": 1, "raman_active": false, "kinetic_energy": "Ba 51%, La 47%"}, {"frequency_cm-1": 101, "symmetry": "Ag", "relative_intensity": null, "raman_active": true, "kinetic_energy": "Ba 61%, La 38%"}, {"frequency_cm-1": 103, "symmetry": "Bg", "relative_intensity": null, "raman_active": true, "kinetic_energy": "Ba 51%, La 47%"}, {"frequency_cm-1": 113, "symmetry": "Ag", "relative_intensity": null, "raman_active": true, "kinetic_energy": "La 81%, Ba 16%"}, {"frequency_cm-1": 118, "symmetry": "Bg", "relative_intensity": null, "raman_active": true, "kinetic_energy": "La 72%, Ba 26%"}, {"frequency_cm-1": 118, "symmetry": "Bu (⊥ b)", "relative_intensity": 1, "raman_active": false, "kinetic_energy": "La 66%, Ba 32%"}, {"frequency_cm-1": 122, "symmetry": "Ag", "relative_intensity": null, "raman_active": true, "kinetic_energy": "La 68%, Ba 30%"}, {"frequency_cm-1": 123, "symmetry": "Bg", "relative_intensity": null, "raman_active": true, "kinetic_energy": "Ba 51%, La 45%"}, {"frequency_cm-1": 124, "symmetry": "Au (∥ b)", "relative_intensity": 1, "raman_active": false, "kinetic_energy": "La 47%, Ba 47%"}, {"frequency_cm-1": 126, "symmetry": "Ag", "relative_intensity": null, "raman_active": true, "kinetic_energy": "La 51%, Ba 41%"}, {"frequency_cm-1": 130, "symmetry": "Au (∥ b)", "relative_intensity": 0, "raman_active": false, "kinetic_energy": "La 80%, Ba 17%"}, {"frequency_cm-1": 134, "symmetry": "Bu (⊥ b)", "relative_intensity": 3, "raman_active": false, "kinetic_energy": "Ba 47%, La 43%"}, {"frequency_cm-1": 136, "symmetry": "Bg", "relative_intensity": null, "raman_active": true, "kinetic_energy": "Ba 49%, La 39%"}, {"frequency_cm-1": 137, "symmetry": "Bu (⊥ b)", "relative_intensity": 4, "raman_active": false, "kinetic_energy": "La 77%, Ba 19%"}, {"frequency_cm-1": 145, "symmetry": "Ag", "relative_intensity": null, "raman_active": true, "kinetic_energy": "La 63%, Ba 33%"}, {"frequency_cm-1": 147, "symmetry": "Au (∥ b)", "relative_intensity": 6, "raman_active": false, "kinetic_energy": "La 83%"}, {"frequency_cm-1": 158, "symmetry": "Ag", "relative_intensity": null, "raman_active": true, "kinetic_energy": "La 82%"}, {"frequency_cm-1": 161, "symmetry": "Bu (⊥ b)", "relative_intensity": 46, "raman_active": false, "kinetic_energy": "O 56%, La 25%, Ba 16%", "motion": "stretches La–O"}, {"frequency_cm-1": 161, "symmetry": "Bg", "relative_intensity": null, "raman_active": true, "kinetic_energy": "La 73%"}, {"frequency_cm-1": 163, "symmetry": "Au (∥ b)", "relative_intensity": 18, "raman_active": false, "kinetic_energy": "La 57%, Ba 23%, O 18%"}, {"frequency_cm-1": 166, "symmetry": "Ag", "relative_intensity": null, "raman_active": true, "kinetic_energy": "La 94%"}, {"frequency_cm-1": 179, "symmetry": "Bg", "relative_intensity": null, "raman_active": true, "kinetic_energy": "La 55%, Ba 26%, O 18%"}, {"frequency_cm-1": 180, "symmetry": "Bu (⊥ b)", "relative_intensity": 24, "raman_active": false, "kinetic_energy": "Ba 42%, La 41%, O 16%"}, {"frequency_cm-1": 194, "symmetry": "Bg", "relative_intensity": null, "raman_active": true, "kinetic_energy": "La 76%"}, {"frequency_cm-1": 195, "symmetry": "Ag", "relative_intensity": null, "raman_active": true, "kinetic_energy": "O 82%", "motion": "shifts BeO₄ groups"}, {"frequency_cm-1": 199, "symmetry": "Bu (⊥ b)", "relative_intensity": 58, "raman_active": false, "kinetic_energy": "La 59%, O 34%"}, {"frequency_cm-1": 199, "symmetry": "Au (∥ b)", "relative_intensity": 100, "raman_active": false, "kinetic_energy": "O 67%, La 24%", "motion": "stretches La–O"}, {"frequency_cm-1": 205, "symmetry": "Bg", "relative_intensity": null, "raman_active": true, "kinetic_energy": "O 76%, La 19%", "motion": "turns BeO₄ groups"}, {"frequency_cm-1": 216, "symmetry": "Au (∥ b)", "relative_intensity": 35, "raman_active": false, "kinetic_energy": "O 94%", "motion": "turns BeO₄ groups"}, {"frequency_cm-1": 224, "symmetry": "Bg", "relative_intensity": null, "raman_active": true, "kinetic_energy": "O 85%", "motion": "stretches La–O"}, {"frequency_cm-1": 224, "symmetry": "Bu (⊥ b)", "relative_intensity": 63, "raman_active": false, "kinetic_energy": "O 77%, La 18%", "motion": "shifts BeO₄ groups"}, {"frequency_cm-1": 229, "symmetry": "Bu (⊥ b)", "relative_intensity": 63, "raman_active": false, "kinetic_energy": "O 72%, La 24%", "motion": "stretches La–O"}, {"frequency_cm-1": 234, "symmetry": "Ag", "relative_intensity": null, "raman_active": true, "kinetic_energy": "O 92%"}, {"frequency_cm-1": 239, "symmetry": "Ag", "relative_intensity": null, "raman_active": true, "kinetic_energy": "O 94%", "motion": "stretches La–O"}, {"frequency_cm-1": 244, "symmetry": "Au (∥ b)", "relative_intensity": 3, "raman_active": false, "kinetic_energy": "O 95%", "motion": "stretches La–O"}, {"frequency_cm-1": 249, "symmetry": "Au (∥ b)", "relative_intensity": 1, "raman_active": false, "kinetic_energy": "O 88%", "motion": "shifts BeO₄ groups"}, {"frequency_cm-1": 250, "symmetry": "Bg", "relative_intensity": null, "raman_active": true, "kinetic_energy": "O 93%", "motion": "turns BeO₄ groups"}, {"frequency_cm-1": 256, "symmetry": "Ag", "relative_intensity": null, "raman_active": true, "kinetic_energy": "O 95%", "motion": "stretches La–O"}, {"frequency_cm-1": 257, "symmetry": "Bu (⊥ b)", "relative_intensity": 23, "raman_active": false, "kinetic_energy": "O 92%", "motion": "turns BeO₄ groups"}, {"frequency_cm-1": 258, "symmetry": "Bu (⊥ b)", "relative_intensity": 51, "raman_active": false, "kinetic_energy": "O 89%", "motion": "stretches La–O"}, {"frequency_cm-1": 260, "symmetry": "Ag", "relative_intensity": null, "raman_active": true, "kinetic_energy": "O 95%", "motion": "stretches La–O"}, {"frequency_cm-1": 264, "symmetry": "Bg", "relative_intensity": null, "raman_active": true, "kinetic_energy": "O 88%", "motion": "stretches La–O"}, {"frequency_cm-1": 266, "symmetry": "Bg", "relative_intensity": null, "raman_active": true, "kinetic_energy": "O 84%", "motion": "stretches La–O"}, {"frequency_cm-1": 266, "symmetry": "Au (∥ b)", "relative_intensity": 7, "raman_active": false, "kinetic_energy": "O 97%", "motion": "stretches La–O"}, {"frequency_cm-1": 268, "symmetry": "Bu (⊥ b)", "relative_intensity": 23, "raman_active": false, "kinetic_energy": "O 93%", "motion": "stretches La–O"}, {"frequency_cm-1": 281, "symmetry": "Ag", "relative_intensity": null, "raman_active": true, "kinetic_energy": "O 96%", "motion": "turns BeO₄ groups"}, {"frequency_cm-1": 290, "symmetry": "Bu (⊥ b)", "relative_intensity": 13, "raman_active": false, "kinetic_energy": "O 97%", "motion": "turns BeO₄ groups"}, {"frequency_cm-1": 291, "symmetry": "Au (∥ b)", "relative_intensity": 5, "raman_active": false, "kinetic_energy": "O 95%", "motion": "stretches La–O"}, {"frequency_cm-1": 293, "symmetry": "Au (∥ b)", "relative_intensity": 0, "raman_active": false, "kinetic_energy": "O 96%", "motion": "stretches La–O"}, {"frequency_cm-1": 295, "symmetry": "Bg", "relative_intensity": null, "raman_active": true, "kinetic_energy": "O 94%", "motion": "stretches La–O"}, {"frequency_cm-1": 298, "symmetry": "Bu (⊥ b)", "relative_intensity": 4, "raman_active": false, "kinetic_energy": "O 97%", "motion": "stretches La–O"}, {"frequency_cm-1": 304, "symmetry": "Ag", "relative_intensity": null, "raman_active": true, "kinetic_energy": "O 97%", "motion": "stretches La–O"}, {"frequency_cm-1": 307, "symmetry": "Bg", "relative_intensity": null, "raman_active": true, "kinetic_energy": "O 94%", "motion": "stretches La–O"}, {"frequency_cm-1": 308, "symmetry": "Au (∥ b)", "relative_intensity": 7, "raman_active": false, "kinetic_energy": "O 97%", "motion": "stretches La–O"}, {"frequency_cm-1": 316, "symmetry": "Ag", "relative_intensity": null, "raman_active": true, "kinetic_energy": "O 96%", "motion": "stretches La–O"}, {"frequency_cm-1": 329, "symmetry": "Bg", "relative_intensity": null, "raman_active": true, "kinetic_energy": "O 88%", "motion": "stretches La–O"}, {"frequency_cm-1": 336, "symmetry": "Bu (⊥ b)", "relative_intensity": 5, "raman_active": false, "kinetic_energy": "O 97%", "motion": "stretches La–O"}, {"frequency_cm-1": 348, "symmetry": "Au (∥ b)", "relative_intensity": 7, "raman_active": false, "kinetic_energy": "O 83%", "motion": "stretches La–O"}, {"frequency_cm-1": 351, "symmetry": "Bu (⊥ b)", "relative_intensity": 3, "raman_active": false, "kinetic_energy": "O 100%", "motion": "bends BeO₄ groups"}, {"frequency_cm-1": 359, "symmetry": "Ag", "relative_intensity": null, "raman_active": true, "kinetic_energy": "O 95%", "motion": "bends BeO₄ groups"}, {"frequency_cm-1": 364, "symmetry": "Ag", "relative_intensity": null, "raman_active": true, "kinetic_energy": "O 92%"}, {"frequency_cm-1": 366, "symmetry": "Bg", "relative_intensity": null, "raman_active": true, "kinetic_energy": "O 97%", "motion": "bends BeO₄ groups"}, {"frequency_cm-1": 376, "symmetry": "Au (∥ b)", "relative_intensity": 0, "raman_active": false, "kinetic_energy": "O 97%", "motion": "bends BeO₄ groups"}, {"frequency_cm-1": 383, "symmetry": "Bg", "relative_intensity": null, "raman_active": true, "kinetic_energy": "O 92%", "motion": "stretches La–O"}, {"frequency_cm-1": 400, "symmetry": "Ag", "relative_intensity": null, "raman_active": true, "kinetic_energy": "O 98%", "motion": "bends BeO₄ groups"}, {"frequency_cm-1": 409, "symmetry": "Bg", "relative_intensity": null, "raman_active": true, "kinetic_energy": "O 96%", "motion": "bends BeO₄ groups"}, {"frequency_cm-1": 415, "symmetry": "Au (∥ b)", "relative_intensity": 0, "raman_active": false, "kinetic_energy": "O 97%", "motion": "bends BeO₄ groups"}, {"frequency_cm-1": 430, "symmetry": "Ag", "relative_intensity": null, "raman_active": true, "kinetic_energy": "O 97%", "motion": "bends BeO₄ groups"}, {"frequency_cm-1": 437, "symmetry": "Bu (⊥ b)", "relative_intensity": 5, "raman_active": false, "kinetic_energy": "O 96%", "motion": "bends BeO₄ groups"}, {"frequency_cm-1": 445, "symmetry": "Au (∥ b)", "relative_intensity": 0, "raman_active": false, "kinetic_energy": "O 89%", "motion": "bends BeO₄ groups"}, {"frequency_cm-1": 450, "symmetry": "Ag", "relative_intensity": null, "raman_active": true, "kinetic_energy": "O 98%", "motion": "bends BeO₄ groups"}, {"frequency_cm-1": 452, "symmetry": "Bu (⊥ b)", "relative_intensity": 0, "raman_active": false, "kinetic_energy": "O 98%", "motion": "bends BeO₄ groups"}, {"frequency_cm-1": 468, "symmetry": "Bg", "relative_intensity": null, "raman_active": true, "kinetic_energy": "O 99%", "motion": "bends BeO₄ groups"}, {"frequency_cm-1": 473, "symmetry": "Au (∥ b)", "relative_intensity": 0, "raman_active": false, "kinetic_energy": "O 99%", "motion": "bends BeO₄ groups"}, {"frequency_cm-1": 484, "symmetry": "Bu (⊥ b)", "relative_intensity": 1, "raman_active": false, "kinetic_energy": "O 95%", "motion": "bends BeO₄ groups"}, {"frequency_cm-1": 487, "symmetry": "Bg", "relative_intensity": null, "raman_active": true, "kinetic_energy": "O 93%", "motion": "bends BeO₄ groups"}, {"frequency_cm-1": 492, "symmetry": "Bg", "relative_intensity": null, "raman_active": true, "kinetic_energy": "O 99%", "motion": "bends BeO₄ groups"}, {"frequency_cm-1": 509, "symmetry": "Ag", "relative_intensity": null, "raman_active": true, "kinetic_energy": "O 99%", "motion": "bends BeO₄ groups"}, {"frequency_cm-1": 512, "symmetry": "Au (∥ b)", "relative_intensity": 1, "raman_active": false, "kinetic_energy": "O 93%", "motion": "bends BeO₄ groups"}, {"frequency_cm-1": 523, "symmetry": "Bu (⊥ b)", "relative_intensity": 7, "raman_active": false, "kinetic_energy": "O 90%", "motion": "bends BeO₄ groups"}, {"frequency_cm-1": 578, "symmetry": "Ag", "relative_intensity": null, "raman_active": true, "kinetic_energy": "Be 53%, O 46%", "motion": "stretches Be–O"}, {"frequency_cm-1": 581, "symmetry": "Bu (⊥ b)", "relative_intensity": 29, "raman_active": false, "kinetic_energy": "O 62%, Be 37%"}, {"frequency_cm-1": 600, "symmetry": "Bg", "relative_intensity": null, "raman_active": true, "kinetic_energy": "O 86%", "motion": "stretches Be–O"}, {"frequency_cm-1": 612, "symmetry": "Au (∥ b)", "relative_intensity": 0, "raman_active": false, "kinetic_energy": "O 92%", "motion": "stretches Be–O"}, {"frequency_cm-1": 629, "symmetry": "Bu (⊥ b)", "relative_intensity": 38, "raman_active": false, "kinetic_energy": "O 56%, Be 43%", "motion": "stretches Be–O"}, {"frequency_cm-1": 639, "symmetry": "Ag", "relative_intensity": null, "raman_active": true, "kinetic_energy": "O 62%, Be 38%", "motion": "stretches Be–O"}, {"frequency_cm-1": 666, "symmetry": "Bg", "relative_intensity": null, "raman_active": true, "kinetic_energy": "Be 65%, O 34%", "motion": "stretches Be–O antisymmetrically"}, {"frequency_cm-1": 671, "symmetry": "Au (∥ b)", "relative_intensity": 0, "raman_active": false, "kinetic_energy": "Be 60%, O 39%", "motion": "stretches Be–O antisymmetrically"}, {"frequency_cm-1": 726, "symmetry": "Au (∥ b)", "relative_intensity": 55, "raman_active": false, "kinetic_energy": "Be 91%", "motion": "stretches Be–O antisymmetrically"}, {"frequency_cm-1": 728, "symmetry": "Bu (⊥ b)", "relative_intensity": 33, "raman_active": false, "kinetic_energy": "Be 89%", "motion": "stretches Be–O antisymmetrically"}, {"frequency_cm-1": 737, "symmetry": "Ag", "relative_intensity": null, "raman_active": true, "kinetic_energy": "Be 84%, O 15%", "motion": "stretches Be–O antisymmetrically"}, {"frequency_cm-1": 745, "symmetry": "Bg", "relative_intensity": null, "raman_active": true, "kinetic_energy": "Be 86%", "motion": "stretches Be–O antisymmetrically"}, {"frequency_cm-1": 746, "symmetry": "Bu (⊥ b)", "relative_intensity": 63, "raman_active": false, "kinetic_energy": "Be 86%", "motion": "stretches Be–O antisymmetrically"}, {"frequency_cm-1": 746, "symmetry": "Au (∥ b)", "relative_intensity": 17, "raman_active": false, "kinetic_energy": "Be 87%", "motion": "stretches Be–O antisymmetrically"}, {"frequency_cm-1": 762, "symmetry": "Bg", "relative_intensity": null, "raman_active": true, "kinetic_energy": "Be 81%, O 18%", "motion": "stretches Be–O antisymmetrically"}, {"frequency_cm-1": 770, "symmetry": "Ag", "relative_intensity": null, "raman_active": true, "kinetic_energy": "Be 82%, O 17%", "motion": "stretches Be–O antisymmetrically"}]}, "structure": {"cell": {"a": 7.508, "b": 6.819, "c": 9.905, "beta": 90.69}, "sites": [["Ba", "4e", 0.0196, 0.0825, 0.3276], ["La", "4e", 0.2539, 0.5915, 0.4774], ["La", "4e", 0.4764, 0.083, 0.3246], ["Be", "4e", 0.259, 0.1922, 0.5969], ["O", "4e", 0.0702, 0.1938, 0.0629], ["O", "4e", 0.2747, 0.5159, 0.011], ["O", "4e", 0.275, 0.1315, 0.766], ["O", "4e", 0.2819, 0.6656, 0.7166], ["O", "4e", 0.4388, 0.1825, 0.0645]], "relaxed_in": "r²SCAN", "starting_structure": "a measured one from the Crystallography Open Database"}, "ground_state": {"method": "r²SCAN", "program": "dft", "energy_above_hull_meV_per_atom": 0, "magnetic_order": "none"}, "notes_on_the_results": {"notes": ["The Born charges, as means over directions and each element's atoms, are 2.76 for Ba, 4.07 for La, 1.81 for Be and −2.54 for O."]}, "run_times": {"this_property": ["r²SCAN DFPT Γ-point phonons, permittivity and Born charges with their ground state (36 atoms, 24 k-points, further k-points of its own for the field's response): 3.1 min on 16 vCPUs (Intel Xeon)."]}}